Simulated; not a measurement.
{"material": "Two layers of WSi₂N₄, parallel, under a vertical pressure of 2 GPa", "series": ["Two layers of WSi₂N₄, parallel: the vertical pressure changes"], "method": "Plane-wave PAW DFT in VASP, with static nuclei and a dipole correction, for a free-standing stack. It's relaxed in r²SCAN+rVV10 at 550 eV and 15×15 k-points, and again in each of rev-vdW-DF2, optB86b-vdW and LDA, on that method's own lattice. The lattice is the lone layer's. HSE06-D3(BJ) gives single points on the r²SCAN+rVV10 structures, at 450 eV and 6×6 k-points. Levels are generalised Kohn–Sham ones, on the mesh and the lines of symmetry, or for HSE06 on its mesh and at the main method's edges and valleys. Spin–orbit coupling is left out unless it's named, and starts with spin were tried in r²SCAN+rVV10. Each layer's type of structure is assumed, and it may never have been made in that form. The whole upper layer is shifted along the cell's long diagonal, and at each shift only its mean place in the plane is held. Each stacking keeps its symmetry, which in the hollows is threefold. Barriers and stresses are read from a Fourier series through those energies and slopes. The pressure is a constant force on the outermost atoms, whose work the energies include. Real bilayers switch by moving their walls, so the barrier gives no coercive field. The FFT grids are set by hand, so that compared runs share them, and VASP warns wherever one is under its accurate size.", "definitions": "In the eclipsed stacking the facing anions lie over each other, and the hollow ones are a third and two thirds of the cell's long diagonal from it. A stacking's letters are its planes' sites from the bottom, with capitals for the anions and a space between layers. Two layers are parallel if the sites run the same way from the first plane of each to its second. The binding energy is against the layers alone on the same lattice, per area of one interface, and a spacing is between the facing planes of atoms. The potential's step is the electrostatic potential in the vacuum above less that below, and so is positive where the dipole points up. An electron's vacuum level is that much higher below than above. The polarisation is the dipole per area, which is ε₀ times the step. The moved electrons are those that cross the middle of a gap as the layers are put together.", "known_errors": ["Against measurements, r²SCAN+rVV10's mean absolute error, as a share of their mean, is 16% for the steps of BN's and four dichalcogenides' parallel stacks of 2 to 6 layers (chiefly Wang et al., arXiv:2108.07659, and Cao et al., arXiv:2407.20303; 14 values, mostly too low; 18% in changes between like cases, with 13 of 16 the right way; mark met); 2.8% for a BN bilayer's steps up to 1.7 GPa (arXiv:2609.30491; 5 values, mostly too high; 13% in changes between like cases, with 10 of 10 the right way; mark met); 6% for the splittings at K between the layers of WSe₂ (2 values; 36% in changes between like cases, with 1 of 1 the right way; mark met); 7% for bilayers' shear modes (10 values, mostly too low; 29% in changes between like cases, with 4 of 4 the right way; mark met); 6% for their breathing modes (7 values, mostly too low; 48% in changes between like cases, with 5 of 5 the right way; mark met); 51% for a shear wall's width in WS₂ (Weston et al., arXiv:1911.12664, who don't define it; 1 value, too high; mark missed); 0.3% for hexagonal layers' lattice constants, against their bulk crystals' (11 values, mostly too high; 2.2% in changes between like cases, with 53 of 53 the right way; mark met); 1.6% for the distances between layers' middles, against their bulk crystals' (13 values, mostly too high; 3.4% in changes between like cases, with 67 of 67 the right way; mark met). The marks are our own, and were set beforehand.", "Barriers and binding energies weren't checked against measurements. In an early sample of these bilayers, the bridge's energy differs from the RPA's by 6% (40 cases, and 30% at worst) in r²SCAN+rVV10, and by 77% (40 cases, mostly above, and 124% at worst) in HSE06-D3(BJ). Neither the RPA nor HSE06-D3(BJ) has its own spacings, on which that energy depends steeply.", "The LDA has no long-range dispersion. Its binding energies in an early sample of bilayers differ from r²SCAN+rVV10's by 34% (144 cases, mostly below, and 50% at worst).", "In an early sample, Quantum ESPRESSO differs from VASP by 7% (47 cases, mostly below, and at worst −9.9 against +1.9 mV) in the step, and 11% (56 cases, mostly below, and 18% at worst) in the bridge's energy. Each such percentage is the sum of the differences' sizes over the sum of the values'. A later case can differ by more than the sample's worst.", "A Janus layer's own step differs between the codes through Quantum ESPRESSO's potentials, which were made for PBE. In one MoSSe layer its step is 11% under VASP's with PseudoDojo's and 5% over with SG15's, while harder potentials move VASP's by under 2%.", "Band edges and gaps weren't checked against measurements. These methods' gaps, HSE06's included, are usually under a free layer's quasiparticle gap."], "layers_from_the_bottom": [{"layer": "WSi₂N₄", "structure": "of MoSi₂N₄'s type", "r²SCAN+rVV10": {"own_lattice_constant_A": 2.895, "strain_percent": 0.0, "size_of_its_own_step_V": 0.0}}], "symmetry": "The two hollow stackings are each other's mirror images, with the same energy and opposite dipoles. So only the first is listed, and the bridge and the eclipsed stacking have no vertical dipole.", "lattice_constant_A": {"r²SCAN+rVV10": 2.895, "rev-vdW-DF2": 2.909, "optB86b-vdW": 2.908, "LDA": 2.885}, "stackings": {"first hollow": {"sites": "AbBcBbA BcCaCcB", "spacing_A": {"r²SCAN+rVV10": 2.841, "rev-vdW-DF2": 2.832, "optB86b-vdW": 2.827, "LDA": 2.801}, "potential's_step_mV": {"r²SCAN+rVV10": 192.4, "rev-vdW-DF2": 204.7, "optB86b-vdW": 206.3, "LDA": 221.5, "HSE06-D3(BJ)": 188.2}, "upward_force_left_on_the_upper_layer_eV_per_A_per_cell": {"HSE06-D3(BJ)": -0.093}, "electrons_moved_up_1e12_per_cm2": {"r²SCAN+rVV10": [-4.15]}, "rise_of_the_mean_potential_at_the_atoms_between_the_layers_mV": {"r²SCAN+rVV10": 187.4, "rev-vdW-DF2": 199.8, "rev-vdW-DF2 with spin–orbit coupling": 199.8, "optB86b-vdW": 201.3, "LDA": 215.6, "HSE06": 183.5}, "shear_mode_of_rigid_layers_per_cm": {"r²SCAN+rVV10": 19.3, "rev-vdW-DF2": 18.8, "optB86b-vdW": 18.9, "LDA": 18.9}, "breathing_mode_of_rigid_layers_per_cm": {"r²SCAN+rVV10": 37.0, "rev-vdW-DF2": 35.8, "optB86b-vdW": 36.0, "LDA": 34.2}, "gap_eV": {"r²SCAN+rVV10": 2.024, "rev-vdW-DF2": 1.831, "rev-vdW-DF2 with spin–orbit coupling": 1.804, "optB86b-vdW": 1.833, "LDA": 1.799, "HSE06": 2.504}, "valence_and_conduction_edges_against_the_vacuum_above_eV": {"r²SCAN+rVV10": [-4.967, -2.943], "rev-vdW-DF2": [-5.09, -3.259], "rev-vdW-DF2 with spin–orbit coupling": [-5.106, -3.302], "optB86b-vdW": [-5.049, -3.216], "LDA": [-5.062, -3.263], "HSE06": [-5.311, -2.808]}, "their_places": {"r²SCAN+rVV10": ["Γ, with 94% and 6% on the layers from the bottom", "K, with 0% and 100% on the layers from the bottom"], "rev-vdW-DF2 with spin–orbit coupling": ["Γ, with 94% and 6% on the layers from the bottom", "K, with 0% and 100% on the layers from the bottom"], "HSE06": ["Γ, with 95% and 5% on the layers from the bottom", "K, with 0% and 100% on the layers from the bottom"]}}, "bridge": {"sites": "midway between the hollows", "energy_over_the_first_hollow_meV_per_cell": {"r²SCAN+rVV10": 19.69, "LDA": 18.4, "HSE06-D3(BJ)": 25.41}, "spacing_A": {"r²SCAN+rVV10": 2.916, "LDA": 2.887}, "upward_force_left_on_the_upper_layer_eV_per_A_per_cell": {"HSE06-D3(BJ)": -0.088}}, "eclipsed": {"sites": "AbBcBbA AbBcBbA", "energy_over_the_first_hollow_meV_per_cell": {"r²SCAN+rVV10": 106.22, "rev-vdW-DF2": 99.2, "optB86b-vdW": 100.37, "LDA": 90.05, "HSE06-D3(BJ)": 132.61}, "spacing_A": {"r²SCAN+rVV10": 3.277, "rev-vdW-DF2": 3.266, "optB86b-vdW": 3.259, "LDA": 3.287}, "upward_force_left_on_the_upper_layer_eV_per_A_per_cell": {"HSE06-D3(BJ)": -0.076}}}, "sliding_between_the_hollows": {"change_in_the_step_from_the_first_to_the_second_mV": {"r²SCAN+rVV10": -384.8, "rev-vdW-DF2": -409.4, "optB86b-vdW": -412.6, "LDA": -443.1, "HSE06-D3(BJ)": -376.3}, "half_the_change_in_polarisation_pC_per_m": {"r²SCAN+rVV10": 1.704, "rev-vdW-DF2": 1.813, "optB86b-vdW": 1.826, "LDA": 1.961, "HSE06-D3(BJ)": 1.666}, "methods_agree_on_that_change's_sign": "yes", "barrier_from_the_lower_hollow_meV_per_cell": {"r²SCAN+rVV10": 19.69, "LDA": 18.4}, "barrier_from_the_lower_hollow_meV_per_A2": {"r²SCAN+rVV10": 2.713, "LDA": 2.553}, "largest_shear_stress_out_of_the_lower_hollow_MPa": {"r²SCAN+rVV10": 811.0, "rev-vdW-DF2": 766.0, "optB86b-vdW": 774.0, "LDA": 768.0}}, "lone_wall_between_opposite_domains": {"model": "These are worked out from each method's sliding curve and the layer's stiffness, by the continuum Frenkel–Kontorova model of two flat sheets that share the strain, and not from a cell with a wall in it. A shear wall runs along the slip, and a tensile one across it. The width is the slip over its steepest gradient.", "layer's_C11_and_C12_N_per_m": {"r²SCAN+rVV10": [601.3, 168.4], "rev-vdW-DF2": [558.6, 156.1], "optB86b-vdW": [559.0, 156.9], "LDA": [579.2, 169.4]}, "shear_wall's_energy_eV_per_nm": {"r²SCAN+rVV10": 2.112, "rev-vdW-DF2": 1.986, "optB86b-vdW": 1.996, "LDA": 1.99}, "shear_wall's_width_nm": {"r²SCAN+rVV10": 5.9, "rev-vdW-DF2": 5.87, "optB86b-vdW": 5.83, "LDA": 5.89}, "tensile_wall's_energy_eV_per_nm": {"r²SCAN+rVV10": 3.52, "rev-vdW-DF2": 3.309, "optB86b-vdW": 3.328, "LDA": 3.345}, "tensile_wall's_width_nm": {"r²SCAN+rVV10": 9.83, "rev-vdW-DF2": 9.78, "optB86b-vdW": 9.73, "LDA": 9.91}}, "r²SCAN+rVV10_along_the_long_diagonal": {"shift_from_the_eclipsed_stacking_A": [0.0, 0.836, 1.672, 2.089, 2.507], "energy_meV_per_cell": [106.22, 60.16, 0.0, 10.83, 19.69], "spacing_A": [3.277, 3.07, 2.841, 2.882, 2.916], "potential's_step_mV": [0.0, 43.1, 192.4, 129.6, 0.0]}, "r²SCAN+rVV10_structure_in_the_first_hollow": {"cell_A": [[2.5073, -1.4476, 0.0], [2.5073, 1.4476, 0.0], [0.0, 0.0, 32.0]], "fractional_positions": {"N": "0.0000 0.0000 0.2388; 0.3333 0.3333 0.3081; 0.3333 0.3333 0.3863; 0.0000 0.0000 0.4556; 0.3333 0.3333 0.5444; 0.6667 0.6667 0.6137; 0.6667 0.6667 0.6919; 0.3333 0.3333 0.7613", "Si": "0.3333 0.3333 0.2540; 0.3333 0.3333 0.4404; 0.6667 0.6667 0.5596; 0.6667 0.6667 0.7460", "W": "0.6667 0.6667 0.3472; 0.0000 0.0000 0.6528"}}, "run_times": ["r²SCAN+rVV10 relaxation in VASP, 7 runs (7 to 14 atoms): 114 to 1,020 s each on 16 vCPUs (AMD EPYC).", "r²SCAN+rVV10 relaxation in VASP, 4 runs (14 atoms): 491 to 1,290 s each on 32 vCPUs (AMD EPYC).", "r²SCAN+rVV10 single point and bands in VASP (14 atoms): 297 s on 32 vCPUs (AMD EPYC).", "r²SCAN+rVV10 single points in VASP (14 atoms): 1,399 s on 16 vCPUs (AMD EPYC).", "rev-vdW-DF2 relaxation in VASP, 2 runs (7 atoms): 73 to 322 s each on 8 vCPUs (AMD EPYC).", "rev-vdW-DF2 relaxation in VASP, 7 runs (7 to 14 atoms): 170 to 1,476 s each on 16 vCPUs (AMD EPYC, Intel Xeon).", "rev-vdW-DF2 single point and bands in VASP (14 atoms): 128 s on 32 vCPUs (AMD EPYC).", "rev-vdW-DF2 single point and bands with spin–orbit coupling in VASP (14 atoms): 1,147 s on 32 vCPUs (AMD EPYC).", "rev-vdW-DF2 single points in VASP (14 atoms): 544 s on 16 vCPUs (AMD EPYC).", "optB86b-vdW relaxation in VASP, 2 runs (7 atoms): 78 to 283 s each on 8 vCPUs (AMD EPYC).", "optB86b-vdW relaxation in VASP, 7 runs (7 to 14 atoms): 262 to 985 s each on 16 vCPUs (AMD EPYC).", "optB86b-vdW single point and bands in VASP (14 atoms): 179 s on 32 vCPUs (AMD EPYC).", "optB86b-vdW single points in VASP (14 atoms): 471 s on 16 vCPUs (AMD EPYC).", "LDA relaxation in VASP, 2 runs (7 atoms): 40 to 152 s each on 8 vCPUs (AMD EPYC, Intel Xeon).", "LDA relaxation in VASP, 7 runs (7 to 14 atoms): 121 to 1,001 s each on 16 vCPUs (AMD EPYC, Intel Xeon).", "LDA single point and bands in VASP (14 atoms): 168 s on 32 vCPUs (AMD EPYC).", "LDA single points in VASP (14 atoms): 432 s on 16 vCPUs (Intel Xeon).", "HSE06-D3(BJ) single point in VASP, 3 runs (14 atoms): 649 to 1,302 s each on 32 vCPUs (AMD EPYC).", "r²SCAN+rVV10 single points with spin in VASP (14 atoms): 1,214 s on 16 vCPUs (Intel Xeon).", "r²SCAN+rVV10 single points of the layers, together and alone, in VASP (14 atoms): 446 s on 16 vCPUs (AMD EPYC)."]}